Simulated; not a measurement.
{"material": "amorphous La₂Si₂O₇", "defect": "Ta in place of La", "method": "These results are calculated by density functional theory, in the hybrid HSE06 unless a key names another functional. The film is modelled by 6 periodic cells, with no surface, which were chosen from 8 for a low energy, a wide gap and few dangling bonds. First the learned potential PET-MAD-S 1.6 quenched them from the melt at about 70 K/ps, with springs to keep hot anions from pairing. r²SCAN then aged each by keeping whichever of over 100 local disturbances lowered it, and r²SCAN+rVV10 relaxed it to zero stress. Plain r²SCAN then relaxed its atoms once more. Each site is a random La atom of a cell. The film only relaxes about the defect, and isn't melted or annealed with it, so an impurity that was there during growth may be bonded otherwise. Our plane-wave PAW DFT code relaxed each charge at fixed volume and spin, first in r²SCAN (500 eV) from distorted starts and from the neighbouring charges' structures, and then in HSE06 (450 eV) from the best of those, at Γ. Spin–orbit coupling and zero-point motion are left out. Charged cells have Kumagai and Oba's correction, and vertical levels that of Gake et al., both in our own code, with the film's dielectric constants from perturbation theory in r²SCAN, at Γ in one to three of its cells.", "known_error": "In our tests, mostly on vacancies, H and main-group guests in oxides and nitrides, a site's thermodynamic level in HSE06 moved by 0.05 eV in VASP at the same structures (root mean square), by 0.2 in a cell four times as large, and by 0.2 with 60% more starts, which moved a mean of six sites by 0.1. Most hardly moved, and a few by 1 eV or more. Those starts moved HSE06's vertical levels by 0.4 eV, and formation energies in both HSE06 and r²SCAN by 0.2, apart from two sites in Si₃N₄. Where we compared them, HSE06's gaps of such cells lay from about 1.5 eV under measured ones (SiO₂ and AlN) to about 1 over (Nb₂O₅), so whether a level near an edge is in a real film's gap isn't settled.", "check_against_measurements": "In HSE06, eleven vertical levels in amorphous oxides were 0.9 eV from measured absorption, photoemission and detrapping energies (root mean square), which misses our bar of 0.6, though an absorption also has the attraction that these leave out. The error in a change was 1.2 eV, against 2.1 for predicting none. HSE06's thermodynamic levels in two silicate glasses failed against redox potentials in melts: under 80% of pairs were in order, and changes were worse than predicting none. A melt compensates each charge and these cells don't, and the errors follow the defect's charge, by about 1 eV for each unit.", "definitions": "A level is the Fermi level at which two relaxed charges are equal in energy, whatever barrier lies between them. A vertical level keeps the atoms of its first charge, and has no attraction between electron and hole. Each method's edges are its own highest filled and lowest empty levels of the same cell with nothing added. They can be tail states, and they and the film's own traps can lie on the miscoordinated atoms that a fast quench leaves. U is the level at which a charge gains an electron less that at which it loses one. It is given only at sites where every carrier is on or beside the defect, and the spin on the Ta changes in both steps with no bond between anions made or broken, so its mean needn't be the difference of the mean levels. A carrier counts as spread if under about half of it lies in a sphere of 15 atoms' volume. So small a cell can't hold a shallow, hydrogen-like state. A state with no unpaired electron is spin-restricted. Each method has its own state of each charge, which is the lowest that it found, except that one with a spread carrier has to be 0.7 eV lower to count, and one with a carrier trapped elsewhere 0.5 eV. Charges that weren't tried can be lower, as the film itself can trap further carriers. A bond is any contact within 0.45 Å of the covalent radii's sum that no third atom bridges at over 80°. Formation energies have the Fermi level at the method's own valence edge, and exchange atoms with bcc Ta and double hcp La. They leave out what the glass itself gained, where undoing the defect shows a gain. If the Ta held all the change, its formal valence would be the charge plus 3. An atom's spin or share is that in its Voronoi cell.", "charges_tried": ["+2", "+1", "0", "−1"], "site": "6 of 6", "place_angstrom": [4.55, 1.27, 8.06], "bonds_of_the_La_that_was_there_in_r2scan": "O at 2.33, O at 2.37, O at 2.47, O at 2.51, O at 2.51, O at 2.61, O at 2.71 Å", "the_host_cells_atoms_by_number_of_bonds_in_r2scan": {"La": {"6": 3, "7": 9, "8": 8}, "O": {"2": 5, "3": 45, "4": 20}, "Si": {"4": 20}}, "structure_before_relaxing_made_from_the_r2scan_host": {"lattice_angstrom": [[11.977, -0.311, 0.285], [-0.309, 11.547, -0.32], [0.277, -0.315, 11.584]], "positions_angstrom": {"La1": [6.48, 7.74, 9.42], "La2": [6.66, 2.02, 5.07], "La3": [6.73, 9.96, 1.28], "La4": [5.47, 8.17, 4.59], "La5": [9.79, 0.38, -0.18], "La6": [0.75, 9.2, 0.28], "La7": [9.28, 1.43, 8.03], "La8": [9.36, 7.27, 3.29], "La9": [0.95, -0.21, 9.03], "La10": [10.35, 4.17, 1.32], "La11": [0.18, 10.12, 3.99], "La12": [3.38, 5.8, 7.99], "La13": [1.19, 6.81, 2.99], "La14": [9.71, 8.81, 7.21], "La15": [10.14, 1.26, 3.69], "La16": [2.3, 3.26, 2.92], "La17": [10.43, 4.46, 5.61], "La18": [10.85, 5.68, 9.47], "La19": [4.13, 1.22, 0.53], "O20": [10.9, 0.72, 9.35], "O21": [4.3, 6.11, 5.93], "O22": [7.11, 6.42, 4.7], "O23": [6.88, 0.84, 7.22], "O24": [5.88, 3.31, 6.88], "O25": [1.76, 9.28, 9.64], "O26": [8.2, 0.31, 10.0], "O27": [4.76, 9.42, 2.6], "O28": [12.27, -0.19, 2.82], "O29": [6.24, 9.87, 10.7], "O30": [9.47, 3.77, 10.65], "O31": [1.03, 2.46, 6.84], "O32": [11.06, 7.54, 11.03], "O33": [10.6, 5.21, 3.43], "O34": [10.61, 9.65, 9.42], "O35": [6.36, 10.16, 8.28], "O36": [7.37, 7.7, 7.06], "O37": [9.0, 10.79, 2.36], "O38": [4.6, 4.47, 3.8], "O39": [3.07, 10.6, 7.9], "O40": [2.05, 1.42, 4.75], "O41": [12.03, 2.73, 4.66], "O42": [4.12, 8.09, 8.87], "O43": [1.0, 4.77, 1.53], "O44": [1.9, 1.77, 1.2], "O45": [6.54, 0.85, 1.4], "O46": [1.96, 8.95, 2.43], "O47": [4.11, 1.54, 3.18], "O48": [1.06, 5.03, 7.97], "O49": [8.48, 10.72, 6.93], "O50": [2.17, 5.01, 4.57], "O51": [11.52, 7.1, 7.72], "O52": [6.55, 3.22, 2.64], "O53": [7.26, 5.24, 10.86], "O54": [7.47, 9.0, 3.43], "O55": [11.27, 1.8, 1.48], "O56": [9.02, 2.71, 5.3], "O57": [3.42, 3.42, 8.47], "O58": [4.2, 3.59, 1.38], "O59": [4.5, 0.99, 5.71], "O60": [8.79, 9.69, -0.13], "O61": [8.8, 2.25, 1.72], "O62": [9.44, 6.7, 5.76], "O63": [9.03, 7.57, 9.39], "O64": [5.59, 0.6, 10.04], "O65": [7.43, 3.43, 8.99], "O66": [1.95, 6.67, 11.94], "O67": [12.51, -0.58, 11.76], "O68": [2.17, 8.09, 7.31], "O69": [0.2, 9.83, 6.65], "O70": [2.98, 1.52, 10.12], "O71": [0.68, 7.87, 5.06], "O72": [5.75, 5.52, 8.5], "O73": [10.85, 3.44, 7.93], "O74": [9.69, 9.52, 4.64], "O75": [3.6, 6.93, 3.56], "O76": [2.86, 10.77, 3.8], "O77": [0.92, 2.81, 9.33], "O78": [5.92, 5.64, 1.75], "O79": [5.99, 10.03, 5.71], "O80": [2.6, 4.29, 10.76], "O81": [3.07, 10.71, 0.98], "O82": [12.04, 4.78, 11.23], "O83": [7.89, 5.05, 6.98], "O84": [8.52, 6.01, 1.39], "O85": [11.41, 8.09, 2.69], "O86": [8.15, 0.09, 4.7], "O87": [11.52, 0.4, 5.7], "O88": [6.63, 7.78, 0.38], "O89": [7.19, 2.75, 11.6], "Si90": [0.62, 1.9, 5.38], "Si91": [2.9, 9.1, 8.48], "Si92": [7.22, 2.29, 1.43], "Si93": [6.64, 4.35, 7.83], "Si94": [7.87, 3.77, 10.53], "Si95": [0.68, 8.25, 6.63], "Si96": [6.78, -0.47, 9.98], "Si97": [7.84, 6.48, 6.12], "Si98": [3.25, 9.93, 2.38], "Si99": [8.46, 10.24, 3.81], "Si100": [5.3, 4.27, 2.32], "Si101": [7.05, 6.28, 0.76], "Si102": [0.5, 1.01, 1.19], "Si103": [1.53, 5.15, 11.66], "Si104": [9.93, 8.52, 10.4], "Si105": [0.46, 3.54, 7.94], "Si106": [3.66, 5.65, 4.53], "Si107": [6.85, 10.77, 6.81], "Si108": [3.55, 0.76, 4.46], "Si109": [2.51, 3.01, 9.75], "Ta110": [4.55, 1.27, 8.06]}}, "gap_in_hse06_ev": 5.77, "gap_in_r2scan_ev": 4.46, "levels": [{"charges": "+2/+1", "above_valence_edge_in_hse06_ev": 3.92, "below_conduction_edge_in_hse06_ev": 1.84, "above_valence_edge_in_r2scan_ev": 3.06}, {"charges": "+1/0", "above_valence_edge_in_hse06_ev": 4.15, "below_conduction_edge_in_hse06_ev": 1.62, "above_valence_edge_in_r2scan_ev": 3.41}, {"charges": "0/−1", "above_valence_edge_in_hse06_ev": 5.21, "below_conduction_edge_in_hse06_ev": 0.55, "above_valence_edge_in_r2scan_ev": 4.35}], "vertical_levels": [{"from_charge": "+2", "to_charge": "+1", "above_valence_edge_in_hse06_ev": 5.19, "below_conduction_edge_in_hse06_ev": 0.58}, {"from_charge": "+1", "to_charge": "+2", "above_valence_edge_in_hse06_ev": 2.31, "below_conduction_edge_in_hse06_ev": 3.45}, {"from_charge": "+1", "to_charge": "0", "above_valence_edge_in_hse06_ev": 5.79, "below_conduction_edge_in_hse06_ev": -0.02, "notes_on_hse06": ["Here it lies within the conduction band."]}, {"from_charge": "0", "to_charge": "+1", "above_valence_edge_in_hse06_ev": 2.97, "below_conduction_edge_in_hse06_ev": 2.8}, {"from_charge": "−1", "to_charge": "0", "above_valence_edge_in_hse06_ev": 4.01, "below_conduction_edge_in_hse06_ev": 1.76}], "u_by_charge_in_hse06_ev": {"+1": 0.22, "0": 1.07}, "states_in_hse06": [{"charge": "+2", "unpaired_electrons": 0, "lowest_of_the_charges_tried_at_fermi_levels": "below 3.92 eV", "formation_energy_in_r2scan_ev": -0.75, "correction_included_in_hse06_ev": 0.36, "bonds_of_the_added_Ta": "O at 1.91, O at 1.93, O at 1.97, O at 1.98, O at 2.04, O at 2.27 Å", "other_minima": [{"uncorrected_energy_over_this_in_hse06_ev": 0.21, "unpaired_electrons": 0}], "unpaired_electrons_tried_in_either_method": [0], "starts": {"HSE06": 2, "r²SCAN": 8}, "largest_force_ev_per_angstrom": 0.019, "relaxed_positions_of_atoms_that_moved_over_0.15_angstrom": {"La1": [6.59, 7.7, 9.52], "La3": [6.47, 9.95, 1.38], "La4": [5.52, 8.03, 4.72], "La5": [9.66, 0.25, 0.05], "La6": [0.73, 9.03, 0.24], "La7": [9.49, 1.46, 8.21], "La9": [0.77, -0.23, 9.12], "La12": [3.55, 5.83, 8.06], "La16": [2.26, 3.1, 3.05], "O20": [10.9, 0.77, 9.69], "O21": [4.17, 6.01, 5.95], "O23": [6.12, 0.66, 7.35], "O24": [6.17, 3.42, 6.75], "O27": [4.76, 9.31, 2.9], "O28": [12.07, -0.16, 2.95], "O29": [6.1, 9.95, 10.79], "O30": [9.5, 3.92, 10.7], "O31": [1.26, 3.08, 6.46], "O35": [6.44, 10.05, 8.38], "O37": [8.77, 10.83, 2.27], "O39": [3.5, 10.57, 8.16], "O40": [1.64, 1.12, 4.84], "O41": [11.87, 2.61, 4.54], "O43": [1.17, 4.66, 1.51], "O44": [1.91, 1.56, 1.3], "O47": [4.17, 1.66, 4.21], "O48": [1.3, 5.13, 8.2], "O49": [8.27, 10.99, 6.93], "O50": [2.09, 5.0, 4.42], "O56": [8.89, 2.84, 5.02], "O57": [3.87, 2.79, 8.55], "O58": [4.18, 3.32, 1.53], "O59": [3.49, 0.77, 6.62], "O60": [8.64, 9.56, -0.17], "O62": [9.54, 6.83, 5.7], "O66": [2.02, 6.51, 11.78], "O67": [12.43, -0.73, 11.89], "O68": [2.23, 8.26, 7.33], "O70": [2.93, 1.13, 10.0], "O73": [11.03, 3.59, 7.93], "O74": [9.69, 9.77, 4.59], "O76": [2.86, 10.73, 4.08], "O77": [1.16, 2.61, 8.95], "O78": [5.75, 5.55, 1.65], "O79": [5.89, 9.94, 5.79], "O80": [2.66, 3.97, 10.66], "O81": [3.52, 10.88, 1.34], "O82": [12.13, 4.57, 11.2], "O83": [8.13, 5.15, 7.06], "O84": [8.37, 6.05, 1.47], "O86": [7.97, 0.12, 4.65], "O87": [11.26, 0.88, 6.47], "O88": [6.46, 7.78, 0.43], "Si90": [0.45, 2.04, 5.51], "Si91": [2.99, 9.06, 8.6], "Si93": [6.83, 4.4, 7.8], "Si98": [3.33, 9.96, 2.64], "Si103": [1.63, 4.95, 11.59], "Si105": [0.66, 3.71, 7.82], "Si107": [6.66, 10.75, 6.89], "Si108": [3.23, 0.68, 5.03], "Si109": [2.63, 2.71, 9.63], "Ta110": [4.41, 0.84, 8.3]}}, {"charge": "+1", "unpaired_electrons": 1, "carriers": "on or beside the defect", "lowest_of_the_charges_tried_at_fermi_levels": "above 3.92 eV and below 4.15 eV", "formation_energy_in_r2scan_ev": 2.32, "correction_included_in_hse06_ev": 0.06, "bonds_of_the_added_Ta": "O at 2.00, O at 2.02, O at 2.04, O at 2.05, O at 2.19, O at 2.29 Å", "atoms_with_most_spin": [{"atom": "Ta110", "spin": 0.67}], "unpaired_electrons_tried_in_either_method": [1], "starts": {"HSE06": 2, "r²SCAN": 13}, "largest_force_ev_per_angstrom": 0.035, "relaxed_positions_of_atoms_that_moved_over_0.15_angstrom": {"La2": [6.49, 1.93, 5.11], "O23": [6.33, 0.64, 7.32], "O24": [6.06, 3.35, 6.79], "O25": [1.9, 9.42, 9.65], "O29": [6.12, 9.97, 10.79], "O31": [0.99, 2.62, 6.65], "O35": [6.4, 10.01, 8.37], "O39": [3.46, 10.63, 8.02], "O40": [1.9, 1.37, 4.63], "O41": [11.92, 2.7, 4.5], "O43": [1.14, 4.76, 1.48], "O47": [4.34, 1.58, 3.77], "O48": [1.24, 4.99, 8.03], "O49": [8.29, 10.83, 6.93], "O51": [11.63, 7.2, 7.76], "O57": [3.71, 2.94, 8.45], "O58": [4.26, 3.41, 1.45], "O59": [3.97, 0.95, 6.27], "O64": [5.47, 0.56, 9.88], "O66": [2.01, 6.62, 11.74], "O68": [2.27, 8.25, 7.31], "O70": [2.99, 1.28, 10.04], "O77": [1.05, 2.65, 9.14], "O79": [5.89, 9.84, 5.79], "O80": [2.65, 4.12, 10.63], "O81": [3.11, 10.8, 1.13], "O83": [8.02, 5.1, 7.05], "O86": [7.99, 0.04, 4.69], "Si90": [0.5, 1.92, 5.28], "Si91": [3.04, 9.13, 8.53], "Si103": [1.61, 5.07, 11.56], "Si107": [6.66, 10.67, 6.87], "Si108": [3.43, 0.74, 4.78], "Si109": [2.59, 2.81, 9.65], "Ta110": [4.36, 1.01, 8.22]}}, {"charge": "0", "unpaired_electrons": 0, "carriers": "on or beside the defect", "lowest_of_the_charges_tried_at_fermi_levels": "above 4.15 eV and below 5.21 eV", "formation_energy_in_r2scan_ev": 5.72, "bonds_of_the_added_Ta": "O at 1.91, O at 1.95, O at 2.10, O at 2.11, O at 2.34 Å", "other_minima": [{"uncorrected_energy_over_this_in_hse06_ev": 0.15, "unpaired_electrons": 2}], "unpaired_electrons_tried_in_either_method": [0, 2], "starts": {"HSE06": 2, "r²SCAN": 19}, "largest_force_ev_per_angstrom": 0.035, "relaxed_positions_of_atoms_that_moved_over_0.15_angstrom": {"La2": [6.56, 1.99, 5.2], "La3": [6.51, 9.97, 1.26], "La5": [9.64, 0.29, -0.1], "La12": [3.53, 5.68, 8.05], "La16": [2.31, 3.16, 3.08], "O20": [10.83, 0.69, 9.53], "O23": [7.08, 0.89, 7.18], "O24": [6.01, 3.5, 6.75], "O26": [8.05, 0.37, 10.03], "O27": [4.78, 9.32, 2.79], "O28": [12.05, -0.15, 2.98], "O29": [6.07, 9.98, 10.66], "O31": [1.16, 2.89, 6.62], "O37": [8.81, 10.85, 2.19], "O39": [3.35, 10.44, 8.09], "O40": [1.78, 1.16, 4.85], "O42": [4.1, 7.9, 8.97], "O43": [1.14, 4.69, 1.55], "O44": [1.9, 1.57, 1.44], "O47": [4.21, 1.67, 3.96], "O48": [1.21, 5.07, 8.18], "O56": [8.94, 2.8, 5.18], "O57": [3.58, 2.88, 8.53], "O58": [4.19, 3.42, 1.52], "O59": [3.98, 0.8, 6.39], "O60": [8.58, 9.58, -0.22], "O64": [5.32, 0.58, 9.86], "O67": [12.46, -0.71, 11.92], "O70": [2.82, 1.31, 10.31], "O74": [9.74, 9.62, 4.45], "O76": [2.93, 10.73, 4.0], "O77": [0.95, 2.69, 9.18], "O78": [5.78, 5.61, 1.68], "O80": [2.61, 4.12, 10.69], "O81": [3.44, 10.83, 1.22], "O83": [8.04, 5.14, 7.03], "O84": [8.38, 6.12, 1.44], "O87": [11.26, 0.71, 6.16], "O88": [6.44, 7.79, 0.34], "Si90": [0.49, 1.98, 5.47], "Si91": [2.92, 8.94, 8.59], "Si96": [6.64, -0.41, 9.89], "Si98": [3.33, 9.96, 2.56], "Si102": [0.43, 0.94, 1.31], "Si108": [3.37, 0.7, 4.9], "Si109": [2.49, 2.79, 9.74], "Ta110": [3.93, 0.82, 8.3]}}, {"charge": "−1", "unpaired_electrons": 1, "carriers": "on or beside the defect", "lowest_of_the_charges_tried_at_fermi_levels": "above 5.21 eV", "formation_energy_in_r2scan_ev": 10.07, "correction_included_in_hse06_ev": 0.2, "bonds_of_the_added_Ta": "O at 1.96, O at 2.02, O at 2.14, O at 2.31, O at 2.44, La at 3.23 Å", "atoms_with_most_spin": [{"atom": "Ta110", "spin": 0.78}], "other_minima": [{"uncorrected_energy_over_this_in_hse06_ev": -0.18, "unpaired_electrons": 1, "carriers": "some trapped elsewhere in the film"}, {"uncorrected_energy_over_this_in_hse06_ev": 0.25, "unpaired_electrons": 3}], "unpaired_electrons_tried_in_either_method": [1, 3], "starts": {"HSE06": 3, "r²SCAN": 18}, "largest_force_ev_per_angstrom": 0.016, "relaxed_positions_of_atoms_that_moved_over_0.15_angstrom": {"La2": [6.49, 1.92, 5.24], "La3": [6.56, 9.96, 1.26], "La5": [9.67, 0.3, -0.11], "La12": [3.54, 5.58, 8.03], "La16": [2.32, 3.17, 3.08], "O20": [10.83, 0.74, 9.55], "O23": [7.07, 0.88, 7.22], "O24": [6.06, 3.52, 6.72], "O26": [8.05, 0.36, 10.07], "O27": [4.77, 9.41, 2.78], "O28": [12.06, -0.12, 3.01], "O29": [6.08, 9.93, 10.68], "O31": [1.14, 3.02, 6.57], "O37": [8.81, 10.85, 2.21], "O39": [3.58, 10.24, 7.86], "O40": [1.78, 1.22, 4.86], "O41": [11.95, 2.67, 4.54], "O42": [4.1, 7.8, 8.98], "O44": [1.89, 1.61, 1.42], "O47": [4.19, 1.65, 3.92], "O48": [1.16, 5.13, 8.22], "O56": [8.95, 2.81, 5.18], "O57": [3.61, 3.12, 8.53], "O58": [4.18, 3.42, 1.51], "O59": [4.02, 0.78, 6.34], "O60": [8.63, 9.57, -0.17], "O64": [5.33, 0.53, 9.89], "O67": [12.48, -0.71, 11.95], "O70": [2.86, 1.37, 10.25], "O74": [9.73, 9.64, 4.47], "O76": [2.85, 10.76, 3.95], "O77": [0.97, 2.71, 9.15], "O78": [5.8, 5.59, 1.68], "O80": [2.58, 4.13, 10.72], "O81": [3.3, 10.8, 1.16], "O83": [8.08, 5.15, 7.02], "O84": [8.39, 6.1, 1.43], "O87": [11.27, 0.77, 6.21], "O88": [6.45, 7.78, 0.36], "Si90": [0.48, 2.03, 5.48], "Si91": [2.99, 8.91, 8.52], "Si93": [6.8, 4.4, 7.8], "Si98": [3.29, 9.98, 2.53], "Si102": [0.42, 0.95, 1.33], "Si105": [0.53, 3.69, 7.91], "Si108": [3.35, 0.71, 4.9], "Si109": [2.53, 2.85, 9.68], "Ta110": [3.91, 0.71, 8.3]}}]}